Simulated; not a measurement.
{"formula": "Sr5Ta4O15", "space_group": "P-3m1", "property": "refractive index and optical absorption", "method": {"name": "r²SCAN by independent particles, moved to HSE06's gap, without excitons, local fields, phonons or spin–orbit coupling", "program": "dft", "known_error": "In our tests on 54 crystals with direct gaps over 1.2 eV, it missed the refractive index measured below the gap by 3% on average, while Abbe numbers were about a quarter too high, and absorption near the edge was often only half the measured."}, "notes": ["The onsets share the error of HSE06's gap. In our tests on 35 oxides of early transition metals to which it gave over 4 eV, HSE06's gap was always wider than the measured one, mostly an edge of absorption, by 1.0 eV on average.", "The remaining notes are on the crystal's structure and ground state.", "In a wide-gap oxide of Ti, V, Nb, Ta, Mo or W, the gap in r²SCAN is typically 0 to 15% below the measured edge of absorption, by our tests.", "With spin–orbit coupling a gap in r²SCAN is usually too narrow, so it needn't be nearer the real one than the gap without."], "caution": "Some of these results are doubtful; see the notes after them.", "values": {"refractive_index_at_long_wavelengths": 2.02, "electronic_permittivity": 4.09, "refractive_index_at_589_nm": 2.06, "refractive_index_at_589_nm_by_polarisation": {"across c": 2.09, "along c": 2.01}, "birefringence_at_long_wavelengths": 0.073, "birefringence_at_589_nm": 0.079, "abbe_number": 34, "onset_of_direct_absorption_at_1_per_μm_eV": 5.1, "onset_above_band_gap_eV": 0.61, "onset_of_direct_absorption_at_10_per_μm_eV": 5.5, "direct_absorption_at_589_nm_per_μm": 0, "efficiency_of_an_ideal_solar_cell_0.5_μm_thick_by_direct_absorption_percent": 0.0}, "structure": {"cell": {"a": 5.661, "c": 11.536}, "sites": [["Sr", "1a", 0, 0, 0], ["Sr", "2d", "1/3", "2/3", 0.2219], ["Sr", "2d", "1/3", "2/3", 0.5599], ["Ta", "2c", 0, 0, 0.318], ["Ta", "2d", "1/3", "2/3", 0.8952], ["O", "3e", 0.5, 0, 0], ["O", "6i", 0.1651, 0.8349, 0.8073], ["O", "6i", 0.1687, 0.8313, 0.3909]], "relaxed_in": "r²SCAN", "starting_structure": "a calculated one from the Materials Project"}, "ground_state": {"method": "r²SCAN", "program": "dft", "energy_above_hull_meV_per_atom": 14, "magnetic_order": "none"}, "notes_on_the_results": {"notes": ["Every transition is moved up by 0.92 eV, which makes the least direct gap 4.52 eV, as in HSE06. The band gap in HSE06 is 4.48 eV, and without phonons nothing is absorbed between the two.", "The transition across r²SCAN's least direct gap, at Γ, is forbidden or nearly so: its Kane energy 2|p|²/m is under 0.01 eV. The first transition at that point whose mean Kane energy is 1 eV or more lies 0.75 eV higher.", "Direct absorption that is under 1 per μm, but can still matter in a thick piece, begins at the least direct gap of 4.52 eV.", "Some polarisation reaches 1 per μm at 5.06 eV, and at 5.16 eV all of them do, a spread of 0.10 eV. By axis, it is first reached at 5.16 eV across c and 5.06 eV along c.", "Up to 12 eV, the mean ε₂, smoothed, has peaks of 7.0 at 7.4 eV and 5.8 at 10.2 eV.", "Spin–orbit coupling, which is left out, narrows the least direct gap by 0.10 eV, and may move the onsets by as much.", "The remaining notes are on the crystal's structure and ground state.", "The crystal lies 14 meV per atom above another structure of this formula, one from the Materials Project in space group P-3c1."]}, "run_times": {"this_property": ["HSE06 single point with band energies (24 atoms, 36 k-points, bands at 1 k-point): 82 s on 16 vCPUs (AMD EPYC).", "r²SCAN single point with independent-particle optics, 2 runs (24 atoms, 75 k-points): 25 s (1 k-point for the optics, 86 empty bands) and 25 min (115 empty bands) on 4 vCPUs (Intel Xeon).", "Together these used 2.1 vCPU-hours."]}}